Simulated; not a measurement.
{"formula": "C10H8Cl2O4", "space_group": "P-1", "property": "Bader charges", "method": {"name": "r²SCAN+rVV10, with Bader's analysis of the density", "program": "our DFT code", "known_error": "In our tests on over 100 crystals, our DFT code's and VASP's mean charges of an element differed by 0.01 e in the median, and by about 0.3 e at most, in perchlorates, where our DFT code's match a calculation with all the electrons."}, "notes": ["Sites are numbered by element in the order of the structure's list, and are given only where an element's atoms differ by 0.05 e or more.", "A Bader charge is not an oxidation state: in a salt it's usually smaller, and in an alloy it also counts how the atoms share the space.", "Our own script averages the atoms' charges, and gives any maximum of the density on a bond between two like atoms of a non-metal or metalloid to those atoms.", "The remaining notes are on the crystal's structure and ground state.", "In a crystal of molecules, the gap in r²SCAN+rVV10 was typically 35 to 45% narrower than by G₀W₀ in our tests."], "structure": {"cell": {"a": 6.907, "b": 7.594, "c": 10.458, "alpha": 97.47, "beta": 110.09, "gamma": 88.15}, "sites": [["C", "2i", 0.1765, 0.2165, 0.2426], ["C", "2i", 0.1788, 0.6917, 0.1278], ["C", "2i", 0.2086, 0.2945, 0.3876], ["C", "2i", 0.2072, 0.1758, 0.4777], ["C", "2i", 0.2414, 0.6166, 0.3487], ["C", "2i", 0.2398, 0.4763, 0.435], ["C", "2i", 0.2395, 0.2357, 0.6147], ["C", "2i", 0.2715, 0.5355, 0.5726], ["C", "2i", 0.2733, 0.4165, 0.6626], ["C", "2i", 0.3349, 0.151, 0.0767], ["H", "2i", 0.0794, 0.7998, 0.145], ["H", "2i", 0.1176, 0.626, 0.0232], ["H", "2i", 0.1879, 0.0349, 0.4429], ["H", "2i", 0.2465, 0.0273, 0.0388], ["H", "2i", 0.2592, 0.2533, 0.0133], ["H", "2i", 0.2969, 0.6759, 0.6087], ["H", "2i", 0.3338, 0.7437, 0.1498], ["H", "2i", 0.4922, 0.1351, 0.0777], ["O", "2i", 0.0121, 0.1601, 0.1618], ["O", "2i", 0.1851, 0.5574, 0.2148], ["O", "2i", 0.287, 0.7706, 0.3949], ["O", "2i", 0.3527, 0.2098, 0.217], ["Cl", "2i", 0.237, 0.084, 0.7226], ["Cl", "2i", 0.3187, 0.4941, 0.8328]], "relaxed_in": "r²SCAN+rVV10", "starting_structure": "a measured one from the Crystallography Open Database"}, "values": {"mean_charges_e": {"C": 0.45, "H": 0.09, "O": -1.19, "Cl": -0.2}, "charges_of_unlike_sites_e": {"C1": 1.7, "C2": 0.41, "C3": 0.0, "C4": 0.05, "C5": 1.65, "C6": 0.01, "C7": 0.1, "C8": 0.04, "C9": 0.09, "C10": 0.41, "H1": 0.08, "H2": 0.07, "H3": 0.15, "H4": 0.08, "H5": 0.06, "H6": 0.14, "H7": 0.06, "H8": 0.06, "O1": -1.22, "O2": -1.15, "O3": -1.22, "O4": -1.14}, "mean_basin_volumes_Å3": {"C": 8.6, "H": 6.1, "O": 15.7, "Cl": 28.2}}, "ground_state": {"method": "r²SCAN+rVV10", "program": "our DFT code", "energy_above_hull_meV_per_atom": 263, "magnetic_order": "none"}, "notes_on_the_results": {"notes": ["The remaining notes are on the crystal's structure and ground state.", "Its volume ends 9% smaller than in the measured structure from which it began. The calculation leaves out thermal and zero-point expansion."]}, "run_times": {"this_property": ["Our DFT code, r²SCAN+rVV10 single point with Bader charges (48 atoms, 90 k-points): 42 s on 16 vCPUs (Intel Xeon)."]}}